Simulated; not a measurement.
{"formula": "WSi2", "space_group": "I4/mmm", "property": "formation and cohesive energy", "units": {"formation energy": "eV per atom", "cohesive energy": "eV per atom"}, "notes": ["The measured volume is a single paper's, mostly at room temperature, and other papers' can differ from it by 1 or 2%.", "These energies are for 0 K, without zero-point motion, and without spin–orbit coupling unless their method names it.", "The starting structure is a measured one from the Crystallography Open Database, with 3 atoms in the primitive cell.", "A method without structure_from relaxed the crystal itself. Its time sums all of its runs on this crystal, with any search of magnetic orders. A method with structure_from starts from that ground state, whose runs its time leaves out, and so does one with relaxed_again_from, which then relaxes the crystal by its own method. Runs on elements and free atoms, which many crystals share, are mostly left out too. Machines differ, so like runs' times can differ severalfold. K-points are counted before symmetry."], "calculated": {"learned potentials": [{"method": "MACE-MPA-0 (a learned potential that was trained on PBE), at its own relaxed structure and not DFT's", "program": "UPET 0.3.1; MACE 0.3.16; ASE 3.30", "values": {"formation energy": -0.366}, "vCPU_hours": 0.17, "longest_run": "The learned potentials MACE-MPA-0, PET-MAD, PET-OMat and PET-OMATPES, relaxation in each (3 atoms): 29 s on 4 vCPUs (AMD EPYC)", "time_is_shared_with": ["PET-MAD", "PET-OMATPES", "PET-OMat"]}, {"method": "PET-MAD (a learned potential that was trained on r²SCAN), at its own relaxed structure and not DFT's", "program": "UPET 0.3.1; MACE 0.3.16; ASE 3.30", "values": {"formation energy": -0.311}, "vCPU_hours": 0.17, "longest_run": "The learned potentials MACE-MPA-0, PET-MAD, PET-OMat and PET-OMATPES, relaxation in each (3 atoms): 29 s on 4 vCPUs (AMD EPYC)", "time_is_shared_with": ["PET-OMATPES", "PET-OMat", "MACE-MPA-0"]}, {"method": "PET-OMat (a learned potential that was trained on PBE), at its own relaxed structure and not DFT's", "program": "UPET 0.3.1; MACE 0.3.16; ASE 3.30", "values": {"formation energy": -0.33}, "vCPU_hours": 0.17, "longest_run": "The learned potentials MACE-MPA-0, PET-MAD, PET-OMat and PET-OMATPES, relaxation in each (3 atoms): 29 s on 4 vCPUs (AMD EPYC)", "time_is_shared_with": ["PET-MAD", "PET-OMATPES", "MACE-MPA-0"]}, {"method": "PET-OMATPES (a learned potential that was trained on r²SCAN), at its own relaxed structure and not DFT's", "program": "UPET 0.3.1; MACE 0.3.16; ASE 3.30", "values": {"formation energy": -0.3}, "vCPU_hours": 0.17, "longest_run": "The learned potentials MACE-MPA-0, PET-MAD, PET-OMat and PET-OMATPES, relaxation in each (3 atoms): 29 s on 4 vCPUs (AMD EPYC)", "time_is_shared_with": ["PET-MAD", "PET-OMat", "MACE-MPA-0"]}], "the local density approximation": [{"method": "LDA", "program": "our DFT code", "notes": ["Its PAW files were made for PBE, and in tests two programs' LDA formation energies typically differed by 0.01 eV per atom, and by 0.02 in oxides."], "values": {"formation energy": -0.439}, "volume_above_measured_percent": -2.5, "vCPU_hours": 0.037, "longest_run": "Our DFT code, LDA relaxation (3 atoms, 5,400 k-points, 4 steps): 13 s on 4 vCPUs (AMD EPYC)"}], "GGAs": [{"method": "AM05", "program": "VASP 6.6.1", "values": {"formation energy": -0.502}, "volume_above_measured_percent": -1.6}, {"method": "BLYP", "program": "our DFT code", "values": {"formation energy": 0.019}, "volume_above_measured_percent": 6.0, "vCPU_hours": 0.036, "longest_run": "Our DFT code, BLYP relaxation (3 atoms, 972 k-points, 7 steps): 12 s on 4 vCPUs (AMD EPYC)"}, {"method": "PBE", "program": "VASP 6.6.1", "values": {"formation energy": -0.337}, "volume_above_measured_percent": 1.4}, {"method": "PBE", "program": "our DFT code", "values": {"formation energy": -0.338}, "volume_above_measured_percent": 1.4, "vCPU_hours": 0.029, "longest_run": "Our DFT code, PBE relaxation (3 atoms, 5,400 k-points, 5 steps): 11 s on 4 vCPUs (AMD EPYC)"}, {"method": "PBEsol", "program": "our DFT code", "values": {"formation energy": -0.448}, "volume_above_measured_percent": -0.9, "vCPU_hours": 0.027, "longest_run": "Our DFT code, PBEsol relaxation (3 atoms, 5,400 k-points, 4 steps): 9 s on 4 vCPUs (AMD EPYC)"}, {"method": "PBEsol", "program": "VASP 6.6.1", "values": {"formation energy": -0.446}, "volume_above_measured_percent": -0.8}, {"method": "revPBE", "program": "our DFT code", "values": {"formation energy": -0.314}, "volume_above_measured_percent": 2.4, "vCPU_hours": 0.04, "longest_run": "Our DFT code, revPBE relaxation (3 atoms, 5,400 k-points, 5 steps): 15 s on 4 vCPUs (AMD EPYC)"}, {"method": "RPBE", "program": "our DFT code", "values": {"formation energy": -0.304}, "volume_above_measured_percent": 2.7, "vCPU_hours": 0.033, "longest_run": "Our DFT code, RPBE relaxation (3 atoms, 4,800 k-points, 6 steps): 12 s on 4 vCPUs (AMD EPYC)"}], "GGAs with dispersion forces": [{"method": "BEEF-vdW", "program": "VASP 6.6.1", "values": {"formation energy": -0.316}, "volume_above_measured_percent": 0.9}, {"method": "optB86b-vdW", "program": "VASP 6.6.1", "values": {"formation energy": -0.318}, "volume_above_measured_percent": 0.9}, {"method": "optB88-vdW", "program": "VASP 6.6.1", "values": {"formation energy": -0.185}, "volume_above_measured_percent": 2.5}, {"method": "PBE+D3", "program": "our DFT code", "values": {"formation energy": -0.474}, "volume_above_measured_percent": -1.7, "vCPU_hours": 0.037, "longest_run": "Our DFT code, PBE+D3 relaxation (3 atoms, 5,400 k-points, 4 steps): 12 s on 4 vCPUs (AMD EPYC)"}, {"method": "rev-vdW-DF2", "program": "VASP 6.6.1", "values": {"formation energy": -0.314}, "volume_above_measured_percent": 0.9}, {"method": "revPBE+D3", "program": "our DFT code", "values": {"formation energy": -0.582}, "volume_above_measured_percent": -3.6, "vCPU_hours": 0.031, "longest_run": "Our DFT code, revPBE+D3 relaxation (3 atoms, 5,400 k-points, 4 steps): 10 s on 4 vCPUs (AMD EPYC)"}, {"method": "rVV10", "program": "VASP 6.6.1", "values": {"formation energy": -0.188}, "volume_above_measured_percent": 2.8}, {"method": "vdW-DF-cx", "program": "VASP 6.6.1", "values": {"formation energy": -0.384}, "volume_above_measured_percent": 0.0}, {"method": "vdW-DF2", "program": "VASP 6.6.1", "values": {"formation energy": 0.11}, "volume_above_measured_percent": 7.3}, {"method": "vdW-DF3-opt2", "program": "VASP 6.6.1", "values": {"formation energy": -0.324}, "volume_above_measured_percent": 0.7}, {"method": "BEEF-vdW, with its ensemble's spread", "program": "VASP 6.6.1", "relaxed_again_from": "r²SCAN", "uncertainty_of_the_calculation": {"formation energy": 0.27}, "values": {"formation energy": -0.316}}], "meta-GGAs": [{"method": "LAK", "program": "VASP 6.6.1", "values": {"formation energy": -0.201}, "volume_above_measured_percent": 0.5}, {"method": "MS2", "program": "VASP 6.6.1", "values": {"formation energy": -0.209}, "volume_above_measured_percent": -1.0}, {"method": "OFR2", "program": "VASP 6.6.1", "notes": ["In our tests this functional took one or more elements, which it isn't run on, to energies that seem too low by over 0.1 eV per atom. A compound could do the same."], "values": {"formation energy": -0.296}, "volume_above_measured_percent": -0.8}, {"method": "revTPSS", "program": "VASP 6.6.1", "notes": ["In our tests this functional took one or more elements, which it isn't run on, to energies that seem too low by over 0.1 eV per atom. A compound could do the same."], "values": {"formation energy": -0.5}, "volume_above_measured_percent": -1.5}, {"method": "r²SCAN", "program": "our DFT code", "values": {"formation energy": -0.312, "cohesive energy": 6.08}, "volume_above_measured_percent": -0.5, "vCPU_hours": 0.15, "longest_run": "Our DFT code, r²SCAN relaxation (3 atoms, 972 k-points, 6 steps): 37 s on 4 vCPUs (Intel Xeon)"}, {"method": "r²SCAN", "program": "VASP 6.6.1", "values": {"formation energy": -0.303, "cohesive energy": 6.08}, "volume_above_measured_percent": -0.6}, {"method": "r²SCAN", "program": "ABINIT 10.8.3", "values": {"formation energy": -0.307}, "volume_above_measured_percent": -0.4}, {"method": "r²SCAN+D3", "program": "our DFT code", "values": {"formation energy": -0.378}, "volume_above_measured_percent": -1.9, "vCPU_hours": 0.087, "longest_run": "Our DFT code, r²SCAN+D3 relaxation (3 atoms, 5,400 k-points, 6 steps): 12 s on 16 vCPUs (Intel Xeon)"}, {"method": "r²SCAN+D4", "program": "our DFT code", "values": {"formation energy": -0.353}, "volume_above_measured_percent": -1.3, "vCPU_hours": 0.084, "longest_run": "Our DFT code, r²SCAN+D4 relaxation (3 atoms, 5,400 k-points, 5 steps): 11 s on 16 vCPUs (Intel Xeon)"}, {"method": "r²SCAN+rVV10", "program": "our DFT code", "values": {"formation energy": -0.334, "cohesive energy": 6.34}, "volume_above_measured_percent": -1.0, "vCPU_hours": 0.083, "longest_run": "Our DFT code, r²SCAN+rVV10 relaxation (3 atoms, 972 k-points, 5 steps): 12 s on 4 vCPUs (AMD EPYC)"}, {"method": "r²SCAN-L", "program": "VASP 6.6.1", "notes": ["In our tests this functional took one or more elements, which it isn't run on, to energies that seem too low by over 0.1 eV per atom. A compound could do the same."], "values": {"formation energy": -0.188}, "volume_above_measured_percent": 0.3}, {"method": "SCAN", "program": "VASP 6.6.1", "values": {"formation energy": -0.28}, "volume_above_measured_percent": -1.3}, {"method": "r²SCAN+rVV10, corrected for spin–orbit coupling", "program": "our DFT code", "structure_from": "r²SCAN+rVV10", "spin_orbit_shift_from": {"formation energy": "r²SCAN+rVV10+SOC in our DFT code", "cohesive energy": "r²SCAN+rVV10+SOC in our DFT code"}, "values": {"formation energy": -0.311, "cohesive energy": 6.19}, "vCPU_hours": 0.076, "longest_run": "Our DFT code, r²SCAN+rVV10+SOC single point with density of states (3 atoms, 4,000 k-points): 17 s on 16 vCPUs (AMD EPYC)"}, {"method": "r²SCAN, corrected for spin–orbit coupling", "program": "our DFT code", "structure_from": "r²SCAN", "spin_orbit_shift_from": {"formation energy": "r²SCAN+SOC in our DFT code", "cohesive energy": "r²SCAN+SOC in our DFT code"}, "values": {"formation energy": -0.288, "cohesive energy": 5.92}, "vCPU_hours": 0.053, "longest_run": "Our DFT code, r²SCAN+SOC single point with density of states (3 atoms, 4,000 k-points): 12 s on 16 vCPUs (Intel Xeon)"}], "hybrid functionals": [{"method": "B3LYP", "program": "our DFT code", "values": {"formation energy": -0.044}, "volume_above_measured_percent": 2.6, "vCPU_hours": 13, "longest_run": "Our DFT code, B3LYP single point (3 atoms, 512 k-points, spin-polarised): 19 min on 16 vCPUs (Intel Xeon)"}, {"method": "HSE06", "program": "our DFT code", "values": {"formation energy": -0.37}, "volume_above_measured_percent": -0.9, "vCPU_hours": 7.4, "longest_run": "Our DFT code, HSE06 single point (3 atoms, 512 k-points, spin-polarised): 12 min on 16 vCPUs (AMD EPYC)"}, {"method": "HSE06", "program": "VASP 6.6.1", "values": {"formation energy": -0.369}, "volume_above_measured_percent": -1.3}, {"method": "HSE06+D3", "program": "our DFT code", "values": {"formation energy": -0.533}, "volume_above_measured_percent": -4.6, "vCPU_hours": 9.5, "longest_run": "Our DFT code, HSE06+D3 single point (3 atoms, 512 k-points, spin-polarised): 11 min on 16 vCPUs (AMD EPYC)"}, {"method": "HSEsol", "program": "our DFT code", "values": {"formation energy": -0.434}, "volume_above_measured_percent": -2.3, "vCPU_hours": 11, "longest_run": "Our DFT code, HSEsol relaxation (3 atoms, 512 k-points, 5 steps): 16 min on 16 vCPUs (Intel Xeon)"}, {"method": "PBE0", "program": "our DFT code", "values": {"formation energy": -0.382}, "volume_above_measured_percent": -1.0, "vCPU_hours": 13, "longest_run": "Our DFT code, PBE0 single point (3 atoms, 512 k-points, spin-polarised): 24 min on 16 vCPUs (Intel Xeon)"}, {"method": "r²SCAN0", "program": "our DFT code", "values": {"formation energy": -0.388}, "volume_above_measured_percent": -2.1, "vCPU_hours": 18, "longest_run": "Our DFT code, r²SCAN0 relaxation (3 atoms, 512 k-points, 5 steps): 24 min on 16 vCPUs (Intel Xeon)"}, {"method": "r²SCANh", "program": "our DFT code", "values": {"formation energy": -0.343}, "volume_above_measured_percent": -1.2, "vCPU_hours": 10, "longest_run": "Our DFT code, r²SCANh single point (3 atoms, 512 k-points, spin-polarised): 20 min on 16 vCPUs (AMD EPYC)"}, {"method": "HSE06, corrected for spin–orbit coupling", "program": "our DFT code", "structure_from": "HSE06", "spin_orbit_shift_from": {"formation energy": "r²SCAN+SOC in our DFT code"}, "values": {"formation energy": -0.347}, "vCPU_hours": 0.084, "longest_run": "Our DFT code, r²SCAN+SOC single point with density of states (3 atoms, 4,000 k-points): 19 s on 16 vCPUs (Intel Xeon)"}], "the RPA": [{"method": "RPA", "program": "VASP 6.6.1", "structure_from": "r²SCAN", "uncertainty_of_the_calculation": {"formation energy": 0.03, "cohesive energy": 0.06}, "notes": ["The RPA's orbitals, r²SCAN's and not PBEsol's, were chosen here partly because they matched measured energies and volumes slightly better, in tests that may have included this crystal."], "values": {"formation energy": -0.29, "cohesive energy": 6.07}}]}, "without_a_value": [{"methods": ["PBE+U in our DFT code"], "why": "Our set-up doesn't run it: PBE+U's Hubbard U and elements' energies were fitted to oxides, and don't hold in an alloy."}, {"methods": ["AFQMC on cohesion, on r²SCAN in our DFT code"], "why": "Our set-up doesn't run it: As it's set up here, AFQMC walks closed shells at one k-point, so it takes only an insulator without moments, and this crystal isn't one."}, {"methods": ["diffusion Monte Carlo on cohesion, on r²SCAN in our DFT code"], "why": "Our set-up doesn't run it: As it's set up here, diffusion Monte Carlo takes only an insulator without moments, and this crystal isn't one."}]}